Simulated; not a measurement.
{"formula": "BaV(PO4)2", "space_group": "P-1", "property": "effective masses", "method": {"name": "r²SCAN+U without spin–orbit coupling or phonons, as the bare bands' conductivity masses, averaged over each edge's carriers at 300 K", "program": "The DFT code and BoltzTraP2 26.3.1"}, "notes": ["A carrier's mass is the harmonic mean over directions.", "The distance to the next band is the least at one k-point, among the states within 0.1 eV of the edge.", "A density-of-states mass is that of one band with both spins which would hold as many carriers.", "The moments are held in their order, which a real crystal may have lost at 300 K. Another order, even of nearly the same energy, can halve or double a heavy mass.", "Values are capped at 50 mₑ. A heavier mass is only rough, and the interpolation's noise can make it far too light.", "These masses can depend strongly on the U, and with the same U two codes differed by a quarter in one of our tests. Real carriers in such a crystal may hop as small polarons, which are left out.", "Coordinates of k are in the reciprocal axes of the conventional cell.", "The remaining notes are on the crystal's structure and ground state.", "r²SCAN+U can choose the wrong magnetic order, or give one to a crystal that really has none.", "A U can give moments to a compound with one d electron that really has none, as it does the metal SrVO₃, and VO₂, whose ions really pair.", "With a U, an order of the d orbitals can distort a crystal far more than it really does."], "caution": "Some of these results are doubtful; see the notes after them.", "values": {"electron_mass_mₑ": 4.3, "electron_masses_by_direction_mₑ": {"at 8° from b": 1.6, "at 8° from the normal to the bc plane": 14, "normal to the ab plane": "over 50"}, "electron_density_of_states_mass_mₑ": 4.8, "effective_density_of_conduction_states_at_300_K_per_cm3": 2.6e+20, "conduction_bottom_at": "zone-boundary point k = (0.5, 0, 0)", "distance_to_the_next_conduction_band_of_its_spin_eV": 0.0, "distance_to_the_conduction_bottom_of_the_other_spin_eV": 0.8, "hole_mass_mₑ": 5.2, "hole_masses_by_direction_mₑ": {"at 12° from [1−10]": 2.3, "at 12° from [011]": 12, "at 23° from [11−1]": 17}, "hole_density_of_states_mass_mₑ": 4.6, "effective_density_of_valence_states_at_300_K_per_cm3": 2.5e+20, "valence_top_at": "zone-boundary point k = (0.5, 0, 0.5)", "distance_to_the_next_valence_band_of_its_spin_eV": 1.0, "distance_to_the_valence_top_of_the_other_spin_eV": 1.07}, "structure": {"cell": {"a": 4.873, "b": 4.88, "c": 7.641, "alpha": 88.59, "beta": 88.84, "gamma": 60.8}, "sites": [["Ba", "1a", 0, 0, 0], ["V", "1b", 0, 0, 0.5], ["P", "2i", 0.338, 0.3425, 0.2828], ["O", "2i", 0.076, 0.6697, 0.3374], ["O", "2i", 0.2672, 0.0876, 0.3641], ["O", "2i", 0.3368, 0.3238, 0.0853], ["O", "2i", 0.3401, 0.7173, 0.6549]], "relaxed_in": "r²SCAN+U (U = 1 eV on V)", "starting_structure": "a calculated one from the Alexandria database"}, "ground_state": {"method": "r²SCAN+U", "program": "dft", "energy_above_hull_meV_per_atom": 15, "magnetic_order": "ferromagnetic", "kind_of_order_is_decided_in_this_method": false}, "notes_on_the_results": {"notes": ["Electrons, whose edge lies at the zone-boundary point k = (0.5, 0, 0): 1.64 mₑ at 8° from b, 14.0 at 8° from the normal to the bc plane and 85 normal to the ab plane, with a harmonic mean of 4.33. Their density-of-states mass, that of one band with both spins which would hold as many carriers as all their valleys do, is 4.78 mₑ. At the edge's own wavevector, the next band of its spin lies 0.43 eV higher. Among the states within 0.1 eV of the edge, that vertical distance falls to zero. The other spin's edge lies about 0.80 eV higher.", "The gap of these bands, 1.06 eV, is well under HSE06's, 2.65, but HSE06 can overstate the gaps of such compounds, so either may be the nearer.", "The remaining notes are on the crystal's structure and ground state.", "The crystal's relaxation began in space group P-3 with 12 atoms in the primitive cell, and didn't keep that symmetry.", "The crystal lies 15 meV per atom above another structure of this formula, one from OQMD in space group C2/m.", "The magnetic order is undecided, since the lowest states are too close to rank with confidence."], "on_the_method": {"known_error": "We have no test on magnets or on bands as narrow as its electrons' and holes', whose masses depend strongly on the functional and the U, and whose real carriers often hop as small polarons."}}, "run_times": {"this_property": ["r²SCAN+U single point with band energies, 6 runs (12 atoms, 256 k-points, spin-polarised): from 15 s (bands at 1 k-point) to 33 s (bands at 320 k-points) on 16 vCPUs (AMD EPYC), summing to 2.5 min.", "BoltzTraP2, band interpolation and Boltzmann transport (12 atoms, 3 bands, 717 irreducible k-points): 14 s on 4 vCPUs (AMD EPYC).", "Together these used 41 vCPU-minutes."]}}